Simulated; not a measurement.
{"step": "Si2* → 2 Si*", "face": "IrAl(110)", "about": "Part of a survey of atoms and small clusters of C, B, Si and P, some with N or O, which a precursor or co-reactant might leave in the thermal atomic layer deposition of IrAl on itself. The slab was cut from the crystal at rev-vdW-DF2's lattice (a = 3.006 Å), and is 6.5 Å thick, with its lowest 50% of atoms held and Al and Ir outermost. In rev-vdW-DF2 it had the lowest surface energy, by only 1 to 3%, of 8 endings of 5 low-index faces that aren't polar, each in its smallest cell, at chemical potentials midway between those of the film's equilibria with its two neighbouring solids. In rev-vdW-DF2's tests of this slab with Cl, CO and an adatom, a finer k-mesh than the energies' moved an energy of adsorption by up to 0.04 eV (2.2%), a wider cell (where the site was the same) by 0.02 eV (1.0%), and more held layers by 0.08 eV (4.1%), where the percentages are of those energies' mean size.", "method": "Plane-wave PAW DFT in our DFT code. rev-vdW-DF2 made the structures and vibrations, from starts that learned potentials proposed, and r²SCAN+rVV10, optB88-vdW and RPBE are single points on those structures. optB88-vdW is close kin to rev-vdW-DF2, so their agreement shows little, and RPBE has no dispersion, so it binds large fragments too weakly. A star marks what is adsorbed. Each fragment is alone in its cell on a clean face, where a film that grows is crowded and rough. Energies are electronic, with no zero-point energy unless they say so. The slab is Al32Ir32, with its lowest 32 atoms held, in a cell of 1.02 nm² by 22.5 Å, with a dipole correction. Its k-mesh is 2×2 shifted for structures and 3×3 for energies, which are extrapolated from a Gaussian smearing of 0.2 eV. Each energy had a search for lower electronic states. rev-vdW-DF2's also tested for a magnet, and the other methods have spin only where it found one. Wavenumbers are with the slab held still, so by the reduced mass the stretch of a bond to one of its atoms is too low, by up to about half where that atom is much the lighter. Reactants and products are each at their lowest found, and apart, from runs that aren't among those timed here. Atoms count as bonded within 1.22 times the sum of their covalent radii plus 0.1 Å, and hollows of different stacking aren't told apart.", "search": "The learned potential PET-MAD began 18 scans and 40 guesses with the bonds half made, and refined the lowest, which it also tried at 24 other places. Another learned potential climbed from 32 copies of the lowest tops. DFT tried 1 of the lowest paths, and a lower one may exist. Moves between sites and conformers are taken to be faster than the step. One calculator jumped between all these structures, which is the likely cause of any warning on its trajectory's energy.", "known_errors": ["Against 15 barriers of small molecules on Ru, Rh, Ir and NiAl, derived from measurements (three are those of functionals that match molecular beams, one of them RPBE), the mean absolute error was 0.41 eV (46% of the mean size) in rev-vdW-DF2, 0.50 (55%) in r²SCAN+rVV10, 0.35 (39%) in optB88-vdW and 0.16 (18%) in RPBE. On average rev-vdW-DF2 put the 7 from the gas 0.56 eV (77%) too low, the 5 splittings on the surface 0.29 eV (31%) too low and the 3 recombinations 0.28 eV (22%) too high. In rev-vdW-DF2, 29 differences between them of over 0.2 eV (0.87 on average) were 58% off, and 86% had the right sign. So rev-vdW-DF2 missed our pass mark (0.2 eV and 25%, with differences under 50% off and 85% right in sign). RPBE met it. Trends between faces are barely tested. No measured case had a halogen, a precursor or a large ligand, or was on Mo or a silicide.", "No measured case had B, Si, P, a bare cluster or a C–C scission, and the error in an energy of formation grows with each atom.", "A random 162 steps were searched again on PET-MAD alone, about three times as hard and from another seed. In rev-vdW-DF2 its top was over 0.1 eV lower (about 14% of a typical barrier) in 24, and that much higher in 11. Only 10 of the lower ones were converged saddles that lead to the products, and those were at most 0.5 eV lower.", "As a test of the program alone, VASP made r²SCAN+rVV10 single points on the same structures for 1099 steps of smaller fragments without spin. Its barriers differed from our DFT code's by a mean 0.004 eV (0.6% of their mean size), and by at most 0.03."], "outcome": "The top is a saddle that was converged on DFT's forces, with a negative curvature along its mode. DFT relaxations from its two sides gave the structures before and after it. Those could stop at 0.05 eV/Å, so either may be a shelf and no true minimum. The saddle's mode hardly changes the reacting Si–Si distance, so it's mainly another motion, such as a turn, a slide or an approach to the slab.", "top_above_the_reactants_eV": {"rev-vdW-DF2": 0.07, "r²SCAN+rVV10": 0.14, "optB88-vdW": 0.05, "RPBE": 0.09, "range": "0.09 eV, of values near zero (0.09 eV without RPBE)"}, "reaction_energy_eV": {"rev-vdW-DF2": -0.77, "r²SCAN+rVV10": -0.82, "optB88-vdW": -0.77, "RPBE": -0.71, "range": "0.11 eV, 14% of their mean size (0.05 eV without RPBE)", "signs": "agree"}, "rates": {"about": "By transition-state theory, at kT/h over the highest in free energy of the top and the two sides, with no tunnelling, diffusion or count of equivalent paths. Where two fragments meet, a constant is per site, and is to be multiplied by both coverages. The adsorbate's atoms vibrate harmonically on a rigid slab, with imaginary modes and those under 50 cm⁻¹ raised to that, which understates the entropy of what is loosely bound.", "°C": [200, 300, 400], "forward": {"rev-vdW-DF2_zero_point_change_to_the_top_eV": -0.01, "rev-vdW-DF2_prefactor_over_the_top_at_300_°C_per_s": "4.0e+12", "log10_rate_constant_per_s": {"rev-vdW-DF2": [12.0, 12.1, 12.2], "r²SCAN+rVV10": [11.2, 11.5, 11.6], "optB88-vdW": [12.1, 12.2, 12.3], "RPBE": [11.7, 11.9, 12.0], "range": [0.9, 0.7, 0.7], "range_without_RPBE": [0.9, 0.7, 0.7]}}, "backward": {"rev-vdW-DF2_zero_point_change_to_the_top_eV": -0.02, "rev-vdW-DF2_prefactor_over_the_top_at_300_°C_per_s": "5.7e+12", "log10_rate_constant_per_s": {"rev-vdW-DF2": [4.0, 5.5, 6.6], "r²SCAN+rVV10": [2.7, 4.5, 5.8], "optB88-vdW": [4.2, 5.7, 6.8], "RPBE": [4.4, 5.9, 6.9], "range": [1.7, 1.4, 1.1], "range_without_RPBE": [1.5, 1.2, 1.0]}}}, "in_rev-vdW-DF2": {"apart": {"Si2*": "Si to 1 Al and 2 Ir; Si to 2 Al and 1 Ir", "Si*": "Si to 2 Al and 2 Ir"}, "along_the_path": {"before": {"eV_against_the_top_on_the_structures_mesh": -0.08, "parting_Si1–Si2_Å": 2.49, "bonded": "Si to 1 Al and 2 Ir; Si to 2 Al and 1 Ir"}, "top": {"eV_against_the_top_on_the_structures_mesh": 0.0, "parting_Si1–Si2_Å": 2.68, "bonded": "Si to 1 Al and 2 Ir; Si to 2 Al and 1 Ir"}, "after": {"eV_against_the_top_on_the_structures_mesh": -0.65, "parting_Si1–Si2_Å": 4.26, "bonded": "Si to 2 Al and 2 Ir (×2)"}}, "at_the_top": {"bonds_to_the_slab_Å": {"Si1–Ir(s)": [2.38, 2.42], "Si1–Al(s)": [2.57], "Si2–Ir(s)": [2.33], "Si2–Al(s)": [2.53, 2.98]}, "own_bonds_Å": {"Si1–Si2": 2.68}, "bader_charge_e": 0.7, "bader_charges_e": {"Si1": 0.43, "Si2": 0.27}, "work_function_eV": {"clean": 5.22, "with_it": 4.97}, "d_band_centre_of_the_bonded_atoms_when_clean_eV": -1.69, "largest_move_of_a_slab_atom_Å": 0.33, "wavenumbers_cm-1": "65i 136 163 213 283 315", "structure_Å": "Si1 0.00 0.00 1.66; Si2 -1.54 2.19 1.82; Al(s) -1.43 0.83 -0.31; Ir(s) -0.43 -1.57 -0.13; Ir(s) 1.28 0.91 -0.13; Al(s) 0.47 3.40 -0.02; Ir(s) -2.16 3.34 -0.11"}}, "run_times": ["a search for a fragment's poses with the learned potential PET-MAD (66 atoms): 179 s on 16 vCPUs (Intel Xeon).", "a search for a step's saddles with the learned potential PET-MAD (66 atoms): 921 s on 16 vCPUs (Intel Xeon).", "rev-vdW-DF2 search for a saddle and its ends in our DFT code, with the learned potential PET-MAD choosing the steps (66 atoms): 622 s on 16 vCPUs (Intel Xeon).", "rev-vdW-DF2 relaxation of a slab in our DFT code (64 atoms): 18 s on 16 vCPUs (AMD EPYC).", "rev-vdW-DF2 single point on a slab in our DFT code, with a search for lower electronic states, 3 runs (64 to 66 atoms): 18 to 175 s each on 16 vCPUs (AMD EPYC).", "r²SCAN+rVV10 single point on a slab in our DFT code, with a search for lower electronic states, 2 runs (64 to 66 atoms): 67 to 70 s each on 16 vCPUs (AMD EPYC).", "optB88-vdW single point on a slab in our DFT code, with a search for lower electronic states, 2 runs (64 to 66 atoms): 24 to 27 s each on 16 vCPUs (AMD EPYC).", "RPBE single point on a slab in our DFT code, with a search for lower electronic states, 2 runs (64 to 66 atoms): 18 to 25 s each on 16 vCPUs (AMD EPYC).", "searches for saddles and their ends with a learned potential, and not DFT (66 atoms): 14 s on one shared H100.", "rev-vdW-DF2 force constants of an adsorbate by finite differences in our DFT code (66 atoms): 98 s on 16 vCPUs (AMD EPYC)."]}